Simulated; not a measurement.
{"formula": "RbEuBeF6", "space_group": "P2_1/m", "property": "Mössbauer parameters", "of": {"nucleus": "151Eu"}, "method": {"name": "r²SCAN", "program": "dft", "known_error": "In our tests its isomer shifts missed 26 measured ones by 1.3 mm/s on average, of a range of 14."}, "notes": ["The parameters are for atoms at rest. Velocities are for the γ ray of 21.54 keV. The coupling is eQVzz, for the ground level's tabulated quadrupole moment Q of +903 mb (Stone, IAEA, INDC(NDS)-0833, 2021).", "The isomer shift is against EuF₃, from the density at the nucleus by a straight line that is fitted to the measured shifts of 26 sites. It spreads the shifts of Eu(II) about half as widely again as they are measured. For Eu(III) it has held only in oxides and a fluoride. Beside Cl and Br, r²SCAN left that ion partly divalent, and its shift 4 mm/s too low. We haven't compared this nucleus's calculated couplings with measured ones.", "Spin–orbit coupling is left out, which can move the gradients at and beside Eu. In our tests it moved some heavy elements' by next to nothing, and Bi's in Bi₂Se₃ by over half.", "The gradients are those of the magnetic state, whose order, uneven filling of the orbitals or slight distortion can give a site a gradient or an asymmetry that the structure's symmetry forbids.", "The line was fitted to shifts from −13.6 to +0.8 mm/s, so one outside that range may be further off.", "The remaining notes are on the crystal's structure and ground state.", "r²SCAN puts Eu's filled 4f levels too high, which narrows the gap of a compound of divalent Eu or closes it, and its volume can be 5% too small. It also binds trivalent Eu too weakly, by about 0.6 eV for each Eu atom beyond its usual error, in our test against measurement.", "Beside the open 4f shell of trivalent Ce, Eu or Yb, the gap in r²SCAN usually opens at the 4f levels, and was 4 to 8 times too narrow in our tests on five oxides.", "r²SCAN can choose the wrong magnetic order, or give one to a crystal that really has none."], "caution": "The crystal's structure or ground state is in some doubt; see the notes after the results.", "values": {"sites": {"Eu": {"isomer_shift_mm_per_s": 1.9, "quadrupole_coupling_mm_per_s": null}}}, "structure": {"cell": {"a": 6.481, "b": 5.94, "c": 7.253, "beta": 113.29}, "sites": [["Rb", "2e", 0.0807, 0.25, 0.218], ["Eu", "2e", 0.3898, 0.25, 0.8191], ["Be", "2e", 0.7683, 0.25, 0.5349], ["F", "2e", 0.5644, 0.25, 0.5926], ["F", "2e", 0.9883, 0.25, 0.7286], ["F", "4f", 0.2351, 0.5395, 0.593], ["F", "4f", 0.3185, 0.5021, 0.0306]], "relaxed_in": "r²SCAN", "starting_structure": "a guess, made by putting other elements into another crystal's structure, and relaxing or resizing it with learned potentials"}, "ground_state": {"method": "r²SCAN", "program": "dft", "energy_above_hull_meV_per_atom": 0, "magnetic_order": "antiferromagnetic", "kind_of_order_is_decided_in_this_method": false}, "notes_on_the_results": {"notes": ["At Eu the calculation gives a quadrupole coupling eQVzz of +9.27 mm/s, from Vzz = +7.38 at 52° to its shortest bond (to F) and η = 0.71, with Vzz in 10²¹ V/m².", "No quadrupole coupling is given as a value, since the f shell isn't half full, and this calculation can't be relied on for which of its orbitals are filled.", "No hyperfine field is given, since in our tests at Eu and Gd its contact part was 3 to 8 times the whole measured field.", "The remaining notes are on the crystal's structure and ground state.", "Its Eu has a moment of about 6 μB, which marks it as trivalent, or nearly so. The real trivalent ion has no moment in its ground state, since its orbital moment, which is left out here, cancels its spin. r²SCAN also puts its one empty majority-spin 4f level at or just above the Fermi level, which closes any real gap or makes it far too narrow.", "The magnetic order is undecided, since the lowest states are too close to rank with confidence.", "The gap depends on the order: in r²SCAN and on the same k-points, another state, with a net moment of 6.0 μB per formula unit, has a gap that is 0.06 eV narrower."]}, "run_times": {"this_property": ["r²SCAN single point with electric field gradients (18 atoms, 150 k-points, spin-polarised): 83 s on 16 vCPUs (Intel Xeon)."]}}